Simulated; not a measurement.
{"formula": "CsIr2Sb2", "space_group": "I4/mmm", "property": "orbital make-up of the electronic states", "method": {"name": "r²SCAN+rVV10, with Löwdin's projections of the states", "program": "our DFT code", "known_error": "In our tests on 61 crystals, our DFT code and VASP agreed within 0.05 eV on a centre and 1 point on a share nine times in ten, but another choice of orbitals often changes a share by 10 to 60% of itself, and typically moves a centre by 0.1 eV, or by 0.3 for an early metal's d and 0.7 for a metal's p."}, "notes": ["Our DFT code projects the states on free atoms' orbitals, made orthogonal by Löwdin's method, and our own script averages over energy, so counts and shares are approximate.", "A shell's centre is the mean energy of the middle 80% of its filled states, over all its element's atoms, and its marks are the means around their 10% and 90% points. Its count includes its share of the bonds, so a formally empty shell has one too.", "Energies are from the Fermi level, and states are counted down to −12 eV, or −17 for Cs 5p, Sb 5s and Sb 5p. A shell may have gaps between its marks, so its centre is a mean and needn't be a level. Weight in a distant band can pull a mark far out, and the centre too.", "Densities of states are of both spins, and are converged to about 5%, except beside narrow peaks and in dips. Those at the Fermi level are averaged over about 0.1 eV, so beside a steep edge they take in its tail.", "The empty d shell of Cs isn't projected on, though those of Ca, Sr and Ba are. So the other atoms' figures take in part of that weight, and can read up to about a fifth higher than they would beside one of those three.", "The rest of the states lies in shells that aren't named, such as most elements' outer s, or in no orbital, as between the atoms. Most metals' empty p shells aren't projected on, so their neighbours' counts and shares take in part of that weight.", "These states are calculated without spin–orbit coupling, which would split Cs 5p, Ir 5d and Sb 5p."], "values": {"filled_shells": {"Cs 5p": {"electrons_per_atom": 5.9, "centre_eV": -10.15, "lower_mark_eV": -11.0, "upper_mark_eV": -9.7}, "Ir 5d": {"electrons_per_atom": 8.2, "centre_eV": -3.17, "lower_mark_eV": -5.5, "upper_mark_eV": -1.5}, "Sb 5s": {"electrons_per_atom": 1.7, "centre_eV": -10.15, "lower_mark_eV": -11.6, "upper_mark_eV": -4.2}, "Sb 5p": {"electrons_per_atom": 3.5, "centre_eV": -3.94, "lower_mark_eV": -6.3, "upper_mark_eV": -1.4}}, "states_at_the_fermi_level_per_eV_per_atom": 0.29, "mean_states_per_eV_per_atom_in_ranges_from_the_fermi_level": {"−1.5 to 0 eV": 0.3, "−0.3 to 0 eV": 0.25, "0 to 0.3 eV": 0.35, "0 to 1.5 eV": 0.59}, "shares_at_the_fermi_level_percent": {"Sb 5p": 43, "Ir 5d": 39, "Sb 5s": 1, "the rest": 16}, "states_at_the_fermi_level_per_eV_per_atom_of_its_element": {"Ir 5d": 0.28, "Sb 5s": 0.01, "Sb 5p": 0.31}}, "structure": {"cell": {"a": 4.166, "c": 15.716}, "sites": [["Cs", "2a", 0, 0, 0], ["Ir", "4d", 0, 0.5, 0.25], ["Sb", "4e", 0, 0, 0.3481]], "relaxed_in": "r²SCAN+rVV10", "starting_structure": "a calculated one, made by putting other elements into a structure from the Materials Project or the Crystallography Open Database and relaxing it with the learned potential PET-OMat"}, "ground_state": {"method": "r²SCAN+rVV10", "program": "our DFT code", "energy_above_hull_meV_per_atom": 11, "magnetic_order": "none"}, "notes_on_the_results": {"notes": ["Within 1.5 eV of the Fermi level the density of states, per eV and atom and averaged over about 0.1 eV, is highest (0.89) at +1.10 eV. Within 1.5 eV of the Fermi level it is lowest (0.22) at −0.35 eV."]}, "run_times": {"this_property": ["Our DFT code, r²SCAN+rVV10 single point with density of states (5 atoms, 9×9×9 k-mesh, 16×16×16 k-mesh for the density of states): 8 s on 16 vCPUs (AMD EPYC)."]}}